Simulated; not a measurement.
{"formula": "GaAlN2", "space_group": "I-42d", "property": "dielectric response", "method": {"name": "r²SCAN perturbation theory, at 0 K", "program": "dft", "known_error": "In our tests against measurements, in r²SCAN, electronic permittivities of main-group and closed-shell compounds were typically 4% too high (65 crystals), and static ones under 20 were 4% off (85, mostly measured at room temperature)."}, "notes": ["The indices and the reflectance, at normal incidence, hold well below the gap and above the vibrations, and the polarisability is by Clausius and Mossotti's relation. A single permittivity is a mean over directions, and the single index and the reflectance follow from the mean electronic permittivity. The principal indices are listed lowest first, and the birefringence is their spread.", "Tensors have x along a and y in the plane of a and b, and a Born tensor is that of the atom at its site's listed position, with a row for each direction of the field.", "The listed frequencies are harmonic, at Γ and transverse, with each degenerate set given once. Stability away from Γ wasn't calculated.", "The static permittivity is for a cell that keeps its shape, so it leaves out any part from a piezoelectric strain.", "The remaining notes are on the crystal's structure and ground state.", "The gap in r²SCAN is typically 20 to 30% too narrow, by our tests."], "caution": "Some of these results are doubtful; see the notes after them.", "structure": {"cell": {"a": 4.432, "c": 8.871}, "sites": [["Ga", "4a", 0, 0, 0], ["Al", "4b", 0, 0, 0.5], ["N", "8d", 0.2626, 0.25, 0.125]], "relaxed_in": "r²SCAN", "starting_structure": "a calculated one from the Alexandria database"}, "values": {"static_permittivity": 8.87, "electronic_permittivity": 4.8, "ionic_permittivity": 4.07, "refractive_index": 2.19, "principal_refractive_indices": [2.188, 2.191, 2.191], "birefringence": 0.002, "reflectance_below_the_gap": 0.139, "electronic_polarisability_Å3_per_formula_unit": 5.81, "static_permittivity_tensor": [[8.87, 0, 0], [0, 8.87, 0], [0, 0, 8.86]], "electronic_permittivity_tensor": [[4.8, 0, 0], [0, 4.8, 0], [0, 0, 4.79]], "born_charges_e": [{"site": "Ga", "mean": 2.61, "tensor": [[2.58, -0.17, 0], [0.17, 2.58, 0], [0, 0, 2.67]]}, {"site": "Al", "mean": 2.57, "tensor": [[2.61, 0.19, 0], [-0.19, 2.61, 0], [0, 0, 2.5]]}, {"site": "N", "mean": -2.59, "tensor": [[-2.61, 0, 0], [0, -2.58, -0.02], [0, -0.02, -2.58]]}], "infrared_active_frequencies_cm-1": [222, 283, 348, 430, 589, 602, 634, 688, 725], "permittivity_that_each_adds": [0.0, 0.12, 0.19, 0.06, 1.13, 1.06, 0.98, 0.35, 0.17], "other_optical_frequencies_cm-1": [251, 510, 646, 653, 709, 716], "highest_polar_longitudinal_frequency_cm-1": 844}, "measured": ["Measured on Al0.5Ga0.5N (alloy, P63mc): electronic permittivity 4.4 (film, in the basal plane, infrared ellipsometry)."], "ground_state": {"method": "r²SCAN", "program": "dft", "energy_above_hull_meV_per_atom": 14, "magnetic_order": "none"}, "notes_on_the_results": {"notes": ["The k-mesh may be coarse for the vibrations. It wasn't refined further, since a small error in their forces would change the static permittivity by under 4%.", "Of the 4.07 that the ions add to the mean permittivity, 1.13 comes from the vibration at 589 cm⁻¹ (kinetic energy 87% N), 1.06 from that at 602 cm⁻¹ (79% N and 16% Al) and 0.98 from that at 634 cm⁻¹ (75% N and 23% Al). The lowest vibration that adds 0.1 or more is at 283 cm⁻¹ (47% Al, 38% Ga and 15% N), and adds 0.12. The polar vibrations' mean frequency, weighted by what each adds and taken over inverse squares, is 557 cm⁻¹.", "The lowest optical vibration's kinetic energy is 89% Ga, and the highest one's 84% N and 16% Al.", "The remaining notes are on the crystal's structure and ground state.", "Another structure of this formula, one from the Materials Project in space group P3m1, lies 6 meV per atom below the crystal."]}, "run_times": {"this_property": ["r²SCAN DFPT Γ-point phonons, permittivity and Born charges with their ground state (8 atoms, 5×5×5 k-mesh, 5×5×5 k-mesh for the density and further k-points of its own for the field's response): 22 s on 4 vCPUs (AMD EPYC)."]}}